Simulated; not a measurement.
{"formula": "Ni2AsTe2", "space_group": "P6_3/mmc", "property": "plasma frequency and Fermi velocity", "method": {"name": "r²SCAN+rVV10", "program": "The DFT code and BoltzTraP2 26.3.1", "known_error": "In our tests on 28 metals, its plasma frequencies missed the measured ones by 13% in the median and were mostly too high, most of all in the magnets Fe and FeSn, at 1.7 and 2.6 times the measured."}, "notes": ["BoltzTraP2 interpolated the bands from 260 irreducible k-points. The sums over the Fermi surface are at 300 K, without spin–orbit coupling. The plasma frequency is Drude's, unscreened. All electrons are taken to have one mean free path λ, which isn't calculated. Correlations that make electrons heavier are left out."], "structure": {"cell": {"a": 3.729, "c": 16.527}, "sites": [["Ni", "4e", 0, 0, 0.1754], ["As", "2c", "1/3", "2/3", 0.25], ["Te", "4f", "1/3", "2/3", 0.5965]], "relaxed_in": "r²SCAN+rVV10", "starting_structure": "a calculated one, made by putting other elements into a structure from the Materials Project or the Crystallography Open Database and relaxing it with the learned potential PET-OMat"}, "values": {"plasma_frequency_eV": 4.28, "rms_fermi_velocity_1e5_m_per_s": 4.94, "resistivity_times_mean_free_path_1e-16_ohm_m2": 13.9, "lowest_plasma_frequency_eV": 2.44, "highest_plasma_frequency_eV": 4.95, "resistivity_times_mean_free_path_along_best_axis_1e-16_ohm_m2": 10.5, "resistivity_times_mean_free_path_along_worst_axis_1e-16_ohm_m2": 38.5}, "ground_state": {"method": "r²SCAN+rVV10", "program": "dft", "energy_above_hull_meV_per_atom": 10, "magnetic_order": "none"}, "notes_on_the_results": {"notes": ["The plasma frequency is 4.95 eV in the ab plane and 2.44 along c, with a root mean square of 4.28. On their own k-mesh, these sums have 0.57 states per eV and atom at the Fermi level.", "The resistivity times λ is 10.5 × 10⁻¹⁶ Ω m² in the ab plane and 38.5 along c, with a harmonic mean of 13.9."]}, "run_times": {"this_property": ["r²SCAN+rVV10 single point with band energies (10 atoms, 363 k-points, bands at 40 k-points): 19 s on 4 vCPUs (AMD EPYC).", "r²SCAN+rVV10 single point with band energies, 4 runs (10 atoms, 363 k-points): from 12 s (bands at 108 k-points) to 28 s (bands at 320 k-points) on 16 vCPUs (AMD EPYC), summing to 76 s.", "BoltzTraP2, band interpolation and Boltzmann transport, 3 runs (10 atoms, 10 bands): from 5 s (108 irreducible k-points) to 7 s (40 irreducible k-points) on 4 vCPUs (Intel Xeon), summing to 17 s.", "Together these used 23 vCPU-minutes."]}}